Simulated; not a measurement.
{"formula": "Mn3Fe9C4", "space_group": "P1", "property": "orbital make-up of the electronic states", "method": {"name": "r²SCAN, with Löwdin's projections of the states", "program": "our DFT code", "known_error": "In our tests on 61 crystals, our DFT code and VASP agreed within 0.05 eV on a centre and 1 point on a share nine times in ten, but another choice of orbitals often changes a share by 10 to 60% of itself, and typically moves a centre by 0.1 eV, or by 0.3 for an early metal's d and 0.7 for a metal's p."}, "notes": ["Our DFT code projects the states on free atoms' orbitals, made orthogonal by Löwdin's method, and our own script averages over energy, so counts and shares are approximate.", "A shell's centre is the mean energy of the middle 80% of its filled states, over all its element's atoms, and its marks are the means around their 10% and 90% points. Its count includes its share of the bonds, so a formally empty shell has one too.", "Energies are from the Fermi level, and states are counted down to −12 eV, or −17 for C 2p. A shell may have gaps between its marks, so its centre is a mean and needn't be a level. Weight in a distant band can pull a mark far out, and the centre too.", "Densities of states are of both spins, and are converged to about 5%, except beside narrow peaks and in dips. Those at the Fermi level are averaged over about 0.1 eV, so beside a steep edge they take in its tail.", "The rest of the states lies in shells that aren't named, such as most elements' outer s, or in no orbital, as between the atoms. Most metals' empty p shells aren't projected on, so their neighbours' counts and shares take in part of that weight.", "The remaining notes are on the crystal's structure and ground state.", "r²SCAN puts the magnetic metals Cr, Fe and Co too low in energy beside many of their compounds, so one that has been made can seem unstable, most of all where that element is among its competing phases.", "r²SCAN can give a metal moments that are too large, or that the real one lacks, and can choose the wrong order."], "values": {"filled_shells": {"Mn 3d": {"electrons_per_atom": 5.7, "centre_eV": -2.43, "lower_mark_eV": -5.3, "upper_mark_eV": -0.7}, "Fe 3d": {"electrons_per_atom": 6.7, "centre_eV": -2.76, "lower_mark_eV": -5.2, "upper_mark_eV": -0.8}, "C 2p": {"electrons_per_atom": 3.5, "centre_eV": -5.43, "lower_mark_eV": -7.2, "upper_mark_eV": -2.4}}, "states_at_the_fermi_level_per_eV_per_atom": 0.38, "mean_states_per_eV_per_atom_in_ranges_from_the_fermi_level": {"−1.5 to 0 eV": 0.85, "−0.3 to 0 eV": 0.53, "0 to 0.3 eV": 0.44, "0 to 1.5 eV": 0.66}, "shares_at_the_fermi_level_percent": {"Fe 3d": 59, "Mn 3d": 22, "C 2p": 10, "the rest": 10}, "states_at_the_fermi_level_per_eV_per_atom_of_its_element": {"Mn 3d": 0.45, "Fe 3d": 0.4, "C 2p": 0.15}}, "structure": {"cell": {"a": 4.686, "b": 5.162, "c": 6.585, "alpha": 90.02, "beta": 85.82, "gamma": 90.06}, "sites": [["Mn", "1a", 0, 0, 0], ["Mn", "1a", 0.1864, 0.503, 0.6338], ["Mn", "1a", 0.6918, 0.6513, 0.5029], ["Fe", "1a", 0.1691, 0.4924, 1.0043], ["Fe", "1a", 0.1857, 0.7812, 0.3033], ["Fe", "1a", 0.5086, 0.8658, 0.8372], ["Fe", "1a", 0.5104, 0.1538, 0.144], ["Fe", "1a", 0.5101, 0.1356, 0.5115], ["Fe", "1a", 0.6823, 0.6347, 0.1299], ["Fe", "1a", 0.6642, 0.3606, 0.8157], ["Fe", "1a", 1.0241, 0.2799, 0.3234], ["Fe", "1a", 1.0112, 1, 0.6252], ["C", "1a", 0.2836, 0.193, 0.808], ["C", "1a", 0.4062, 0.4535, 0.3433], ["C", "1a", 0.7983, 0.949, 0.308], ["C", "1a", 0.8854, 0.6927, 0.8136]], "relaxed_in": "r²SCAN", "starting_structure": "a calculated one from the Alexandria database"}, "ground_state": {"method": "r²SCAN", "program": "our DFT code", "energy_above_hull_meV_per_atom": 147, "magnetic_order": "ferromagnetic"}, "notes_on_the_results": {"notes": ["Within 1.5 eV of the Fermi level the density of states, per eV and atom and averaged over about 0.1 eV, is highest (1.29) at the lower end of that range. Within 1.5 eV of the Fermi level it is lowest (0.36) at +0.05 eV."]}, "run_times": {"this_property": ["Our DFT code, r²SCAN single point with density of states (16 atoms, 336 k-points, 1,820-point k-mesh for the density of states, spin-polarised): 8.4 min on 16 vCPUs (AMD EPYC)."]}}